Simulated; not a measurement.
{"formula": "YFeTeO6", "space_group": "P-31c", "property": "dielectric response", "method": {"name": "r²SCAN+U (U = 2.5 eV on Fe) finite displacements for the vibrations and the Born charges, by forces and Berry phases, and HSE06 perturbation theory for the electronic permittivity, at 0 K, in its magnetic order and averaged over that order's domains", "program": "dft", "known_error": "In our tests of this method on magnetic insulators in which HSE06 gave a value, most of them with a U, the electronic permittivity was typically 5% from the measured one (12 crystals, whose mean errors reached 10%), and the static one typically 7% (15, many measured at room temperature, whose mean errors reached 21%)."}, "notes": ["Perturbation theory here doesn't take r²SCAN with spin, so the electronic permittivity is HSE06's, on the same structure.", "The indices and the reflectance, at normal incidence, hold well below the gap and above the vibrations, and the polarisability is by Clausius and Mossotti's relation. A single permittivity is a mean over directions, and the single index and the reflectance follow from the mean electronic permittivity. The principal indices are listed lowest first, and the birefringence is their spread.", "Tensors have x along a and y in the plane of a and b, and a Born tensor is that of the atom at its site's listed position, with a row for each direction of the field.", "The listed frequencies are harmonic, at Γ and transverse, with each degenerate set given once. Stability away from Γ wasn't calculated.", "The values leave out spin–orbit coupling.", "The remaining notes are on the crystal's structure and ground state.", "In our tests on oxides, the gap in r²SCAN with a U missed measured ones by 0.5 eV on average, and was about as often too wide as too narrow.", "r²SCAN+U can choose the wrong magnetic order, or give one to a crystal that really has none."], "structure": {"cell": {"a": 5.164, "c": 9.707}, "sites": [["Y", "2b", 0, 0, 0], ["Fe", "2c", "1/3", "2/3", 0.25], ["Te", "2d", "2/3", "1/3", 0.25], ["O", "12i", 0.0146, 0.3679, 0.6393]], "relaxed_in": "r²SCAN+U (U = 2.5 eV on Fe)", "starting_structure": "a guess, made by putting other elements into another crystal's structure, and relaxing or resizing it with learned potentials"}, "values": {"static_permittivity": 13.7, "electronic_permittivity": 3.85, "ionic_permittivity": 9.85, "refractive_index": 1.96, "principal_refractive_indices": [1.852, 2.016, 2.016], "birefringence": 0.164, "reflectance_below_the_gap": 0.106, "electronic_polarisability_Å3_per_formula_unit": 13.0, "static_permittivity_tensor": [[14.6, 0, 0], [0, 14.6, 0], [0, 0, 11.9]], "electronic_permittivity_tensor": [[4.06, 0, 0], [0, 4.06, 0], [0, 0, 3.43]], "born_charges_e": [{"site": "Y", "mean": 4.3, "tensor": [[4.04, -0.09, 0], [0.09, 4.04, 0], [0, 0, 4.84]]}, {"site": "Fe", "mean": 3.45, "tensor": [[3.99, 0, 0], [0, 3.99, 0], [0, 0, 2.36]]}, {"site": "Te", "mean": 5.11, "tensor": [[5.71, 0, 0], [0, 5.71, 0], [0, 0, 3.91]]}, {"site": "O", "mean": -2.14, "tensor": [[-2.38, -0.24, 0.33], [-0.17, -2.2, -0.62], [0.35, -0.72, -1.85]]}], "infrared_active_frequencies_cm-1": [142, 150, 174, 175, 211, 294, 300, 339, 406, 464, 479, 577, 616, 660], "permittivity_that_each_adds": [0.05, 0.77, 2.3, 0.97, 0.04, 0.26, 2.05, 0.01, 1.23, 0.56, 1.06, 0.09, 0.28, 0.2], "other_optical_frequencies_cm-1": [106, 142, 150, 232, 250, 316, 321, 340, 344, 374, 424, 489, 517, 583, 590, 596, 671, 718, 719, 730], "highest_polar_longitudinal_frequency_cm-1": 742}, "ground_state": {"method": "r²SCAN+U", "program": "dft", "energy_above_hull_meV_per_atom": 0, "magnetic_order": "antiferromagnetic"}, "notes_on_the_results": {"notes": ["Of the 9.85 that the ions add to the mean permittivity, 2.30 comes from the vibration at 174 cm⁻¹ (kinetic energy 73% Y, 13% O and 11% Te), 2.05 from that at 300 cm⁻¹ (62% O and 37% Fe) and 1.23 from that at 406 cm⁻¹ (89% O and 10% Te). The lowest vibration that adds 0.1 or more is at 150 cm⁻¹ (38% Fe, 30% Te, 16% Y and 16% O), and adds 0.77. The polar vibrations' mean frequency, weighted by what each adds and taken over inverse squares, is 230 cm⁻¹.", "The lowest optical vibration's kinetic energy is 47% Te, 31% O and 22% Fe, and the highest one's 83% O and 13% Te.", "The structure's symmetry forbids piezoelectricity.", "For comparison, the crystal was relaxed again and calculated wholly in PBEsol, with a U of 3.5 eV on Fe. Its volume there is 0.4% smaller. Its gap on the k-mesh is then 2.12 eV. That gives a mean electronic permittivity of 4.60 and a static one of 15.6, with the lowest vibration at 105 cm⁻¹. That relaxation, and any run in PBEsol with phonons or Berry phases, count in this record's times, but not in its values."]}, "run_times": {"this_property": ["r²SCAN+U finite-difference Γ-point phonons with their ground state (36 atoms, 45 k-points, spin-polarised): 24 min on 16 vCPUs (AMD EPYC).", "r²SCAN+U single point with Berry-phase polarisation, 28 runs (36 atoms, 72 k-points, spin-polarised): 26 to 86 s each on 16 vCPUs, summing to 29 min.", "HSE06 single point (36 atoms, 12 k-points, spin-polarised): 90 s on 16 vCPUs (AMD EPYC).", "HSE06 DFPT permittivity and Born charges with their ground state (36 atoms, 12 k-points, further k-points of its own for the field's response, spin-polarised): 11 min on 32 vCPUs (AMD EPYC).", "PBEsol+U single point (36 atoms, 24 k-points, spin-polarised): 29 s on 4 vCPUs (AMD EPYC).", "PBEsol+U single point (36 atoms, 90 k-points, spin-polarised): 28 s on 16 vCPUs (AMD EPYC).", "PBEsol+U relaxation (36 atoms, 24 k-points, spin-polarised, 5 steps): 22 s on 16 vCPUs (AMD EPYC).", "PBEsol+U single point with band energies, 3 runs (36 atoms, 90 k-points, spin-polarised): from 49 s (bands at 47 k-points) to 57 s (bands at 59 k-points) on 16 vCPUs (AMD EPYC), summing to 2.7 min.", "PBEsol+U DFPT Γ-point phonons, permittivity and Born charges with their ground state (36 atoms, 45 k-points, further k-points of its own for the field's response, spin-polarised): 7.8 min on 16 vCPUs (AMD EPYC).", "Together these used 23 vCPU-hours."]}}